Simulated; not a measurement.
{"material": "amorphous SiO₂/largely crystalline HfO₂ with an oxide layer of 75% B and 25% Ba", "family": "dipole layers between amorphous silica and largely crystalline hafnia", "design": {"dopant": "B", "codopant": "Ba", "share": 25}, "added_cations_1e14_per_cm2": {"B": 5.44, "Ba": 1.81}, "method": "Learned potentials made this structure. NEP89 quenched the two films, and PET-MAD relaxed them, and then, with every mass set to 25 u, melted the middle of the stack at 5000 K, held it at 3200 K for 4.5 ps, cooled it to 1400 K in 9 ps and then to 100 K, and relaxed it. r²SCAN at 500 eV (PAW, Γ point, dipole correction) then relaxed it for up to 12 steps, towards 0.12 eV/Å. Atoms tagged 0 stayed where the potentials put them, and those tagged 2 moved as one body. The undoped stacks' and crystalline oxides' values were calculated beforehand in the DFT code, with the same PAW files. A threshold shift is the vacuum step of a blank, which is the same stack with a layer of HfO₂, less this stack's.", "check_against_measurements": "This method missed its check: for six elements, differences between mean shifts were 0.32 V off, where 0.25 was allowed and predicting no change gives 0.44. That supports a large change's direction, and not its size. The other quantities are unchecked. No measured shift was compared for B. No measured shift was compared for Ba.", "limits": "There is no silicon channel, gate metal or fixed charge, and the layer was put at the interface by hand. The potentials have no explicit long-range electrostatics. PET-MAD's energies favour large dipoles more than r²SCAN's do, so it probably exaggerates differences between layers. The slab's free faces can set its gap. The melt's height is fixed by an assumed volume for each oxide, which the added thickness mostly repeats.", "note": "This is one small glass. Its step scatters from glass to glass by 0.6 to 1.2 V, depending on the layer, so only the mean of many is a prediction. A state's shares are as the DFT code divides it among the atoms, and another division would give other shares.", "zero_of_the_shifts": "The blank only adds HfO₂ to HfO₂, which should shift nothing, yet its vacuum step lies 0.26 ± 0.05 V from that of the stack with no layer, for an unknown cause. So the zero of these shifts is unsure by about that much, and those from the blank were mostly more negative than the measured ones.", "threshold_shift_of_all_cells_V": {"mean": -0.662, "standard_error": 0.083, "cells": 128, "mean_from_the_stack_with_no_layer": -0.397}, "r2SCAN": {"vacuum_step_hafnia_less_silica_eV": -1.492, "slab_gap_eV": 4.045, "highest_filled_state_shares": {"O": 0.95, "Si": 0.0, "Hf": 0.02, "B": 0.03, "Ba": 0.0}, "lowest_empty_state_shares": {"O": 0.41, "Si": 0.0, "Hf": 0.59, "B": 0.0, "Ba": 0.0}, "threshold_shift_V": 0.541, "largest_force_left_eV_per_angstrom": 0.107, "dopants": {"B": {"effective_coordination_number": 2.93, "oxygen_bond_angstrom": 1.369, "share_of_its_oxygens_on_Si": 0.35, "share_of_its_oxygens_on_Hf": 0.59}, "Ba": {"effective_coordination_number": 5.56, "oxygen_bond_angstrom": 2.724, "share_of_its_oxygens_on_Si": 0.3, "share_of_its_oxygens_on_Hf": 0.8}}, "Si_O_Si_bridges": 44, "oxygens_on_one_Si": 8, "O_O_bonds": 0}, "structure_from_the_learned_potentials": {"cell_angstrom": [10.5, 10.5, 29.0], "elements": "O O O O Si O O Si O O O Si O O Si O O Si O O O O O O O O O O Si O Si O Si O O Si O Si O O O O Si O Si O O Si O O Si Si Si O O Si O O O O O Si Si O Si Si O Si Si Si O O O O O O O O O O Hf Hf Hf Hf Hf O Hf O O Hf Hf O O O O O O O O Hf O O O Hf Hf O Hf O O Hf Hf O Hf O O Hf O O O O O O Hf O O Hf Hf Hf O O Hf Hf Hf O Hf O O O O O O O O O B O O O O B B B B O O O O B Ba O Ba O O", "tags": "0100001010110000100011001011011001110111011010101010100011111110001101102121212122212111221212222211221212211112222121111221121121112222111112211111111111111111111", "positions_angstrom": [[1.927, 1.31, 7.719], [6.66, 9.287, 11.909], [3.949, 4.829, 5.948], [0.362, 1.265, 5.598], [1.901, 1.433, 6.086], [4.692, 8.739, 5.463], [6.575, 6.746, 12.282], [2.369, 4.428, 6.078], [0.416, 1.226, 12.692], [0.579, 6.617, 7.521], [0.854, 6.231, 11.925], [7.387, 6.048, 11.044], [9.398, 4.539, 7.299], [5.057, 4.369, 8.148], [8.849, 8.543, 6.143], [2.846, 0.21, 5.571], [0.887, 9.237, 11.86], [0.757, 1.27, 8.835], [10.086, 7.746, 5.422], [2.122, 8.178, 5.942], [9.016, 10.093, 12.462], [9.41, 7.482, 15.114], [7.41, 8.107, 5.51], [7.438, 3.297, 8.524], [5.311, 2.59, 9.94], [5.612, 6.641, 6.757], [4.737, 7.916, 9.635], [2.168, 8.059, 9.836], [5.364, 5.053, 6.717], [0.28, 3.756, 11.998], [3.709, 1.499, 13.038], [6.166, 9.104, 7.582], [8.04, 3.655, 7.047], [2.611, 2.316, 12.15], [0.082, 5.026, 9.632], [8.707, 8.192, 9.303], [9.86, 1.13, 8.031], [0.079, 10.137, 12.936], [4.97, 1.203, 12.08], [0.889, 2.242, 10.097], [2.357, 2.89, 5.524], [8.271, 9.638, 9.864], [6.344, 8.18, 13.039], [6.804, 4.389, 6.236], [1.045, 2.365, 11.725], [1.598, 4.3, 7.533], [3.678, 9.19, 11.621], [5.981, 8.136, 6.274], [7.258, 1.134, 11.015], [1.528, 5.65, 5.323], [5.673, 1.196, 10.631], [9.491, 1.085, 6.443], [6.089, 3.816, 9.278], [8.904, 10.156, 5.992], [3.611, 9.394, 7.769], [0.962, 7.053, 6.004], [4.048, 2.184, 14.427], [10.136, 7.914, 9.976], [7.666, 7.069, 9.809], [0.858, 10.279, 9.483], [6.457, 4.873, 10.442], [7.878, 10.174, 11.336], [3.504, 7.858, 10.708], [8.875, 8.168, 7.717], [4.966, 9.235, 8.66], [0.256, 5.11, 8.037], [3.2, 6.647, 11.745], [10.39, 5.15, 11.248], [3.306, 9.262, 6.17], [0.877, 8.901, 10.278], [5.238, 0.023, 9.601], [8.444, 2.309, 6.223], [2.528, 6.592, 23.615], [2.596, 0.22, 20.019], [2.524, 1.343, 23.618], [4.352, 2.983, 17.918], [6.026, 9.032, 23.674], [4.311, 5.508, 18.081], [4.273, 1.382, 21.664], [0.1, 7.81, 17.634], [9.526, 5.221, 22.144], [4.276, 2.636, 23.248], [0.777, 7.884, 23.246], [0.87, 7.657, 15.387], [7.775, 7.885, 23.245], [0.766, 5.105, 18.353], [0.667, 6.806, 19.394], [7.67, 3.013, 18.052], [7.775, 1.385, 21.663], [0.776, 2.634, 23.246], [0.839, 1.24, 19.558], [2.526, 9.033, 23.677], [6.038, 0.17, 20.025], [0.777, 4.106, 21.857], [0.772, 1.384, 21.662], [2.526, 3.784, 23.675], [9.524, 6.589, 23.616], [7.773, 6.635, 21.661], [6.294, 4.42, 16.344], [4.252, 1.486, 19.436], [6.024, 6.592, 23.616], [9.526, 3.78, 23.669], [5.984, 7.995, 19.849], [2.528, 10.471, 22.149], [9.458, 9.361, 18.322], [6.026, 1.343, 23.618], [6.026, 5.221, 22.145], [10.006, 3.984, 16.337], [9.328, 5.486, 19.9], [7.752, 6.915, 19.554], [5.944, 4.147, 18.43], [7.775, 9.358, 21.858], [6.026, 10.472, 22.148], [9.526, 9.029, 23.669], [6.026, 3.783, 23.672], [7.804, 1.586, 19.525], [4.274, 6.633, 21.659], [2.415, 8.599, 16.507], [4.425, 8.26, 17.848], [2.591, 5.551, 20.024], [6.08, 5.482, 19.984], [4.276, 4.106, 21.858], [4.275, 7.883, 23.246], [9.503, 8.028, 19.879], [2.332, 2.632, 19.334], [7.776, 2.636, 23.246], [6.055, 9.465, 18.409], [9.378, 4.196, 18.206], [4.276, 9.356, 21.859], [2.456, 7.814, 18.849], [2.669, 4.257, 18.221], [4.264, 6.855, 19.546], [9.527, 10.471, 22.146], [0.78, 9.357, 21.859], [2.526, 5.221, 22.145], [7.775, 4.108, 21.857], [9.474, 0.161, 20.026], [7.687, 5.592, 17.803], [5.976, 2.648, 19.835], [0.443, 0.232, 17.886], [7.742, 0.254, 17.986], [9.526, 1.339, 23.618], [0.775, 6.632, 21.661], [1.085, 5.711, 15.721], [7.131, 5.468, 16.456], [1.952, 7.3, 13.716], [4.75, 0.422, 17.777], [0.442, 9.678, 14.435], [7.699, 8.27, 17.981], [3.922, 9.364, 12.937], [0.797, 4.46, 16.131], [2.002, 6.713, 12.513], [3.043, 8.299, 17.645], [7.355, 6.334, 15.478], [9.76, 2.623, 19.389], [8.823, 5.48, 11.555], [7.352, 8.327, 14.292], [8.098, 7.391, 14.991], [2.016, 0.854, 15.831], [3.293, 10.447, 13.54], [6.047, 1.903, 15.792], [4.86, 8.599, 13.597], [1.843, 3.597, 16.496]]}, "structure_after_r2SCAN": {"cell_angstrom": [10.5, 10.5, 29.0], "elements": "O O O O Si O O Si O O O Si O O Si O O Si O O O O O O O O O O Si O Si O Si O O Si O Si O O O O Si O Si O O Si O O Si Si Si O O Si O O O O O Si Si O Si Si O Si Si Si O O O O O O O O O O Hf Hf Hf Hf Hf O Hf O O Hf Hf O O O O O O O O Hf O O O Hf Hf O Hf O O Hf Hf O Hf O O Hf O O O O O O Hf O O Hf Hf Hf O O Hf Hf Hf O Hf O O O O O O O O O B O O O O B B B B O O O O B Ba O Ba O O", "tags": "0100001010110000100011001011011001110111011010101010100011111110001101102121212122212111221212222211221212211112222121111221121121112222111112211111111111111111111", "positions_angstrom": [[1.927, 1.31, 7.719], [6.643, 9.319, 11.889], [3.949, 4.829, 5.948], [0.362, 1.265, 5.598], [1.901, 1.433, 6.086], [4.692, 8.739, 5.463], [6.557, 6.767, 12.227], [2.369, 4.428, 6.078], [0.453, 1.222, 12.659], [0.579, 6.617, 7.521], [0.883, 6.203, 11.891], [7.389, 6.042, 11.023], [9.398, 4.539, 7.299], [5.057, 4.369, 8.148], [8.849, 8.543, 6.143], [2.846, 0.21, 5.571], [0.864, 9.222, 11.802], [0.757, 1.27, 8.835], [10.086, 7.746, 5.422], [2.122, 8.178, 5.942], [9.001, 10.14, 12.441], [9.334, 7.486, 14.828], [7.41, 8.107, 5.51], [7.438, 3.297, 8.524], [5.303, 2.59, 9.926], [5.612, 6.641, 6.757], [4.751, 7.89, 9.587], [2.144, 8.01, 9.765], [5.364, 5.053, 6.717], [0.261, 3.744, 11.994], [3.704, 1.494, 12.966], [6.166, 9.104, 7.582], [8.04, 3.655, 7.047], [2.633, 2.35, 12.088], [0.075, 5.01, 9.628], [8.701, 8.18, 9.295], [9.86, 1.13, 8.031], [0.081, 10.14, 12.869], [4.983, 1.17, 12.046], [0.887, 2.244, 10.086], [2.357, 2.89, 5.524], [8.264, 9.628, 9.85], [6.266, 8.187, 12.972], [6.804, 4.389, 6.236], [1.059, 2.379, 11.703], [1.598, 4.3, 7.533], [3.622, 9.163, 11.507], [5.981, 8.136, 6.274], [7.27, 1.154, 10.989], [1.528, 5.65, 5.323], [5.685, 1.2, 10.601], [9.491, 1.085, 6.443], [6.088, 3.815, 9.271], [8.904, 10.156, 5.992], [3.611, 9.394, 7.769], [0.962, 7.053, 6.004], [4.086, 2.12, 14.364], [10.126, 7.892, 9.961], [7.664, 7.048, 9.78], [0.864, 10.266, 9.451], [6.466, 4.855, 10.445], [7.871, 10.184, 11.307], [3.492, 7.813, 10.616], [8.875, 8.168, 7.717], [4.966, 9.235, 8.66], [0.256, 5.11, 8.037], [3.233, 6.581, 11.63], [10.386, 5.14, 11.24], [3.306, 9.262, 6.17], [0.875, 8.878, 10.226], [5.249, 0.02, 9.589], [8.444, 2.309, 6.223], [2.384, 6.42, 23.231], [2.454, 0.064, 19.634], [2.379, 1.171, 23.234], [4.201, 2.832, 17.557], [5.881, 8.86, 23.29], [4.187, 5.361, 17.673], [4.128, 1.21, 21.28], [0.009, 7.666, 17.304], [9.382, 5.049, 21.759], [4.132, 2.463, 22.864], [0.633, 7.712, 22.861], [0.789, 7.621, 15.164], [7.63, 7.713, 22.861], [0.626, 4.959, 17.983], [0.536, 6.643, 19.041], [7.54, 2.847, 17.654], [7.631, 1.213, 21.279], [0.632, 2.462, 22.862], [0.683, 1.08, 19.185], [2.382, 8.86, 23.293], [5.898, 0.006, 19.644], [0.633, 3.934, 21.473], [0.628, 1.211, 21.278], [2.382, 3.612, 23.291], [9.38, 6.417, 23.232], [7.629, 6.462, 21.277], [6.202, 4.279, 15.95], [4.113, 1.326, 19.046], [5.88, 6.419, 23.231], [9.382, 3.608, 23.285], [5.874, 7.832, 19.486], [2.384, 10.299, 21.764], [9.315, 9.206, 17.951], [5.881, 1.17, 23.234], [5.881, 5.049, 21.76], [9.87, 3.858, 15.964], [9.193, 5.314, 19.533], [7.621, 6.754, 19.177], [5.796, 3.978, 18.022], [7.631, 9.186, 21.474], [5.882, 10.299, 21.764], [9.382, 8.857, 23.285], [5.882, 3.611, 23.288], [7.668, 1.429, 19.138], [4.129, 6.46, 21.274], [2.302, 8.558, 16.279], [4.295, 8.1, 17.544], [2.476, 5.356, 19.635], [5.937, 5.308, 19.594], [4.131, 3.933, 21.474], [4.131, 7.711, 22.861], [9.362, 7.864, 19.508], [2.15, 2.443, 18.85], [7.632, 2.463, 22.862], [5.922, 9.307, 18.037], [9.248, 4.043, 17.836], [4.132, 9.184, 21.475], [2.334, 7.667, 18.576], [2.536, 4.115, 17.804], [4.161, 6.667, 19.177], [9.383, 10.298, 21.762], [0.635, 9.185, 21.475], [2.382, 5.048, 21.761], [7.631, 3.935, 21.472], [9.314, -0.012, 19.647], [7.579, 5.435, 17.434], [5.849, 2.488, 19.435], [0.273, 0.088, 17.521], [7.601, 0.106, 17.593], [9.382, 1.166, 23.234], [0.63, 6.46, 21.277], [0.914, 5.638, 15.353], [7.056, 5.309, 16.079], [2.047, 7.342, 13.585], [4.617, 0.266, 17.405], [0.418, 9.652, 14.356], [7.57, 8.106, 17.6], [3.838, 9.348, 12.823], [0.647, 4.375, 15.734], [2.058, 6.685, 12.425], [2.916, 8.187, 17.393], [7.372, 6.159, 15.111], [9.606, 2.462, 19.018], [8.824, 5.493, 11.557], [7.199, 8.331, 14.283], [8.027, 7.328, 14.781], [2.14, 0.767, 15.734], [3.214, 10.444, 13.399], [6.304, 1.741, 15.358], [4.774, 8.593, 13.494], [1.724, 3.534, 16.07]]}, "run_times": ["melt and quench of 2 cells with the learned potential PET-MAD, 64 runs (163 atoms): 2,264 to 5,945 s each on 4 vCPUs (AMD EPYC, Intel Xeon).", "r²SCAN relaxation, 128 runs (163 atoms): 100 to 1,123 s each on 16 vCPUs (AMD EPYC, Intel Xeon).", "HSE06 single point, 4 runs (163 atoms): 363 to 443 s each on 16 vCPUs (AMD EPYC)."]}